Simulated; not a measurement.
{"series": "Er on Ga's site in different crystals", "what_changes": "the host, in order of its band gap", "about": "These values are gathered from the members' own records, and the series may have further members that aren't given here. A pair of members is compared in the methods that have both. The methods disagree on it if two put it in opposite orders, each by more than any stated margin, and it's otherwise too close to tell if one is within that margin. Signs are counted likewise. A percentage is null where the mean size is within the margin. Agreement between methods doesn't show that they're right.", "quantities": [{"quantity": "formation energy from the elements at 0 K, with the Fermi level in mid-gap, in eV", "methods_and_checks": ["The guest comes from its element at 0 K, and any atom that it replaces returns to its own, so no compound limits their chemical potentials. The Fermi level is in the middle of HSE06's gap, and each method has its own lowest charge there. The elements have r²SCAN's structures and magnetic orders in each method, but for weak moments and moves worth under 0.05 eV, and any change that r²SCAN found in a larger supercell is added in each. Unless it's noted otherwise, the r²SCAN and rev-vdW-DF2 values are VASP's, shifted by our DFT code's difference from it on single points in r²SCAN. The HSE06 value comes from the same code and supercells as its levels, with no dispersion forces. The rev-vdW-DF2 value comes from single points in VASP on r²SCAN's structures and spins, at each charge within 0.5 eV of the lowest in r²SCAN. HSE06's and rev-vdW-DF2's formation energies haven't been checked against measurements."], "members": [{"member": "GaSb (F-43m)", "note": "The 4f electrons of Er are held in the core, in the metal too, which may move all these values alike by some tenths of an eV. Its 4f electrons are held in the core.", "r²SCAN+rVV10": 0.04, "HSE06": 0.24, "rev-vdW-DF2": -0.03}, {"member": "GaAlSb2 (P-4m2)", "note": "The 4f electrons of Er are held in the core, in the metal too, which may move all these values alike by some tenths of an eV. Its 4f electrons are held in the core.", "r²SCAN+rVV10": -0.19, "HSE06": -0.09, "rev-vdW-DF2": 0.16}, {"member": "GaAs (F-43m)", "note": "The 4f electrons of Er are held in the core, in the metal too, which may move all these values alike by some tenths of an eV. Its 4f electrons are held in the core.", "r²SCAN": -0.37, "HSE06": -0.21, "rev-vdW-DF2": -0.01}, {"member": "Ga7AlAs8 (F-43m)", "note": "The 4f electrons of Er are held in the core, in the metal too, which may move all these values alike by some tenths of an eV. Its 4f electrons are held in the core.", "r²SCAN": -0.43, "HSE06": -0.29, "rev-vdW-DF2": -0.07}, {"member": "Ga3AlAs4 (P-43m)", "note": "The 4f electrons of Er are held in the core, in the metal too, which may move all these values alike by some tenths of an eV. Its 4f electrons are held in the core.", "r²SCAN": -0.5, "HSE06": -0.37, "rev-vdW-DF2": -0.1}, {"member": "GaAlAs2 (P-4m2)", "note": "The 4f electrons of Er are held in the core, in the metal too, which may move all these values alike by some tenths of an eV. Its 4f electrons are held in the core.", "r²SCAN": -0.61, "HSE06": -0.47, "rev-vdW-DF2": -0.23}, {"member": "ZnInGaO4 (R3m)", "note": "The shift of VASP's values is 0.37 eV upwards. The 4f electrons of Er are held in the core, in the metal too, which may move all these values alike by some tenths of an eV. Its 4f electrons are held in the core.", "r²SCAN": -3.16, "HSE06": -3.02, "rev-vdW-DF2": -2.86}, {"member": "GaP (F-43m)", "note": "The 4f electrons of Er are held in the core, in the metal too, which may move all these values alike by some tenths of an eV. Its 4f electrons are held in the core.", "r²SCAN": -0.21, "HSE06": -0.09, "rev-vdW-DF2": 0.04}, {"member": "Ga3AlP4 (P-43m)", "note": "The 4f electrons of Er are held in the core, in the metal too, which may move all these values alike by some tenths of an eV. Its 4f electrons are held in the core.", "r²SCAN": -0.28, "HSE06": -0.19, "rev-vdW-DF2": 0.01}, {"member": "GaAl3P4 (P-43m)", "note": "The 4f electrons of Er are held in the core, in the metal too, which may move all these values alike by some tenths of an eV. Its 4f electrons are held in the core.", "r²SCAN": -0.5, "HSE06": -0.44, "rev-vdW-DF2": -0.21}, {"member": "GaN (P6_3mc)", "note": "The shift of VASP's values is 0.23 eV upwards. The 4f electrons of Er are held in the core, in the metal too, which may move all these values alike by some tenths of an eV. Its 4f electrons are held in the core.", "r²SCAN": -1.06, "HSE06": -0.87, "rev-vdW-DF2": -0.84}, {"member": "Ga2O3 (C2/m)", "note": "The shift of VASP's values is 0.37 eV upwards. The 4f electrons of Er are held in the core, in the metal too, which may move all these values alike by some tenths of an eV. Its 4f electrons are held in the core.", "r²SCAN": -3.46, "HSE06": -3.35, "rev-vdW-DF2": -3.19}, {"member": "Ga2O3 (R-3c)", "note": "The shift of VASP's values is 0.40 eV upwards. The 4f electrons of Er are held in the core, in the metal too, which may move all these values alike by some tenths of an eV. Its 4f electrons are held in the core.", "r²SCAN": -3.1, "HSE06": -3.02, "rev-vdW-DF2": -2.81}, {"member": "GaAl7N8 (Cm)", "note": "The shift of VASP's values is 0.28 eV upwards. The 4f electrons of Er are held in the core, in the metal too, which may move all these values alike by some tenths of an eV. Its 4f electrons are held in the core.", "r²SCAN": -0.57, "rev-vdW-DF2": -0.38}], "agreement": {"margin": 0.1, "all methods": {"on_each_member's_sign": {"agree": 7, "disagree": 1, "too_close_to_tell": 6}, "on_each_pair's_order": {"agree": 66, "disagree": 1, "too_close_to_tell": 22}}, "HSE06 against rev-vdW-DF2": {"on_each_member's_sign": {"agree": 6, "disagree": 0, "too_close_to_tell": 7}, "on_each_pair's_order": {"agree": 59, "disagree": 1, "too_close_to_tell": 18}, "mean_difference": -0.156, "mean_absolute_difference_as_percent_of_the_mean_size": 24.3, "mean_absolute_difference_in_changes_between_members_as_percent_of_their_mean_size": 10.5}, "r²SCAN against rev-vdW-DF2": {"on_each_member's_sign": {"agree": 7, "disagree": 0, "too_close_to_tell": 5}, "on_each_pair's_order": {"agree": 52, "disagree": 0, "too_close_to_tell": 14}, "mean_difference": -0.3, "mean_absolute_difference_as_percent_of_the_mean_size": 33.5, "mean_absolute_difference_in_changes_between_members_as_percent_of_their_mean_size": 5.8}, "r²SCAN+rVV10 against rev-vdW-DF2": {"on_each_member's_sign": {"agree": 0, "disagree": 1, "too_close_to_tell": 1}, "on_each_pair's_order": {"agree": 0, "disagree": 1}, "mean_difference": -0.14, "mean_absolute_difference_as_percent_of_the_mean_size": null, "mean_absolute_difference_in_changes_between_members_as_percent_of_their_mean_size": 221.1}}}]}